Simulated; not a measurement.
{"formula": "TiPdAl", "space_group": "P6_3/mmc", "property": "surface energy and work function", "of": {"face": "(0 0 0 1)", "terminations": ["half a plane of Ti, with PdAl at 1.33 Å beneath it as cut", "half a plane of Ti, with PdAl at 1.38 Å beneath it as cut"]}, "method": {"name": "r²SCAN on a slab", "program": "dft", "known_error": "In our r²SCAN tests on four faces of Fe and Ni, work functions were 0.25 to 1.0 eV too low, and Fe's mean surface energy matched measurement; other magnets' are untested."}, "notes": ["The surface stress is rough: in our test on one face of a metal, it went from 0.8 to 1.9 N/m with the mesh and the thickness.", "The moments are sizes, for each element's outermost atoms, however deep those lie. Each is within a sphere whose radius is about 0.4 of its atom's shortest bond, so a change in that bond at the face changes the value by that alone.", "The cut leaves half of one plane on each side, and a face that ends in a whole plane can have very different values.", "The cut breaks 17.7 Ti–Al (2.88 to 2.91 Å), 17.7 Ti–Pd (2.88 to 2.91 Å), 11.8 Pd–Al (2.71 Å) and 5.9 Ti–Ti (2.66 to 2.77 Å) bonds per nm², for the two new faces together.", "The slab's two sides differ, so its energy and stress are their means, and any pair of numbers is in the order of the terminations.", "The slab is bare and stoichiometric. A learned potential (PET-OMat) chose its cut and starting positions, from which r²SCAN relaxed it, with its middle held. A reconstruction may have been missed, and no other thickness was tried."], "caution": "Some of these results are doubtful; see the notes after them.", "structure": {"cell": {"a": 4.425, "c": 5.429}, "sites": [["Ti", "2a", 0, 0, 0], ["Pd", "2c", "1/3", "2/3", 0.25], ["Al", "2d", "1/3", "2/3", 0.75]], "relaxed_in": "r²SCAN", "starting_structure": "a calculated one, made by putting other elements into a structure from the Materials Project or the Crystallography Open Database and relaxing it with the learned potential PET-OMat", "slab": {"atoms": 48, "thickness_A": 10.9, "surface_cell": {"a": 4.42, "b": 15.33, "gamma": 90.0}}}, "values": {"mean_surface_energy_J_per_m2": 1.58, "work_function_eV": [3.58, 3.58], "mean_tensile_surface_stress_averaged_over_directions_N_per_m": 1.0, "outer_atoms_move_out_from_slab_middle_A": [{"Ti": -0.3}, {"Ti": -0.35}], "moment_within_spheres_of_topmost_atoms_μB": [{"Ti": 0.75}, {"Ti": 0.74}], "their_moment_within_spheres_in_the_crystal_μB": [{"Ti": 0.45}, {"Ti": 0.45}]}, "ground_state": {"method": "r²SCAN", "program": "dft", "energy_above_hull_meV_per_atom": 0, "magnetic_order": "antiferromagnetic"}, "notes_on_the_results": {"notes": ["The slab was started in the crystal's magnetic order, and no other was tried, but the spins of some Ti atoms near a face turned over.", "Another cut of this face gives 1.65 J/m², as the mean of its two sides.", "The remaining notes are on the crystal's structure and ground state.", "DFT often gives a metal weak moments that the real one lacks, so this one's may not be real.", "In its magnetic order, a distortion shifts atoms by up to 0.03 Å, which is averaged out in the structure that is given."]}, "run_times": {"this_property": ["The learned potential PET-OMat, first guess at the structure, which DFT may not use (24 atoms): 11 s on 4 vCPUs (Intel Xeon).", "The learned potential PET-OMat, screening and relaxations of candidate slabs, 5 runs: from 36 s (at most 96 atoms, 1 face) to 2.2 min (at most 96 atoms, 7 faces) on 16 vCPUs, summing to 6.9 min.", "r²SCAN relaxation in a fixed cell, 6 runs (spin-polarised, cell with vacuum): from 96 s (48 atoms, 36 k-points, 5 steps) to 13 min (96 atoms, 12 k-points, 6 steps) on 16 vCPUs, summing to 37 min.", "r²SCAN single point, 9 runs (spin-polarised): from 83 s (48 atoms, 52 k-points, cell with vacuum) to 17 min (96 atoms, 30 k-points, cell with vacuum) on 16 vCPUs, summing to 53 min.", "Together these used 26 vCPU-hours.", "These runs were for 6 cuts of its faces together."]}}